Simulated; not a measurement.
{"formula": "NdFeO3", "space_group": "Pnma", "property": "relaxed structure and ground state", "method": {"name": "r²SCAN0", "program": "our DFT code", "in_general": "The crystal is relaxed with density functional theory in our DFT code, a plane-wave PAW code, using r²SCAN0, a hybrid of r²SCAN with a quarter of exact exchange, with spin. DFT starts from a learned potential's guess (PET-MAD or PET-OMat) where that lies near the starting structure, and from the starting structure too where the guess goes far. A few collinear magnetic orders are tried wherever a moment survives, and the relaxation keeps the starting symmetry unless such an order lowers it. All this is at 0 K, for perfectly ordered crystals, without zero-point energy, spin–orbit coupling, a Hubbard U or long-range dispersion forces. Here r²SCAN relaxes each crystal first and searches its magnetic orders. r²SCAN0 then relaxes it again on a coarser k-mesh, and its energy is corrected to the usual mesh by the change that r²SCAN shows between the two. In HSE06, where we tested it, that leaves an error of about 2 meV per atom in an insulator, and up to 20 in a metal. Where both functionals give a crystal no moments and a gap of over 0.15 eV, and r²SCAN shows that the coarser mesh displaces its structure, that is corrected in the same way.", "caveats": ["Holding 4f in the core can leave false steps in formation energy against La and Lu, which keep it in the valence. We haven't measured them in r²SCAN0. A frozen 4f shell overstates the lanthanides' contraction. In our r²SCAN tests against measured cells, insulators' volumes were typically 2% too large with Pr or Nd and 1 to 2% too small with Dy to Tm, against 0.5% too large with Y, La or Lu.", "Our PAW files hold the 4f electrons of Nd in the core, as those of a trivalent ion, so its 4f moments and levels are left out unless a method treats that shell by name."]}, "notes": ["Nd is calculated as trivalent, with its 4f electrons held in the core, so their moment and levels are left out. Its PAW file is pslibrary's, regenerated by Quantum ESPRESSO 7.5's atomic code with an added f projector that was set by agreement with VASP.", "Holding 4f in the core can leave false steps in formation energy against La and Lu, which keep it in the valence. We haven't measured them in r²SCAN0. A frozen 4f shell overstates the lanthanides' contraction. In our r²SCAN tests against measured cells, insulators' volumes were typically 2% too large with Pr or Nd and 1 to 2% too small with Dy to Tm, against 0.5% too large with Y, La or Lu."], "structure": {"cell": {"a": 5.577, "b": 7.738, "c": 5.432}, "sites": [["Nd", "4c", 0.0506, 0.25, 0.488], ["Fe", "4a", 0, 0, 0], ["O", "4c", 0.4769, 0.25, 0.5855], ["O", "8d", 0.2074, 0.5456, 0.7074]], "relaxed_in": "r²SCAN0", "starting_structure": "a measured one from the Crystallography Open Database", "before_relaxation": {"space_group": "Pnma", "cell": {"a": 5.589, "b": 7.762, "c": 5.449}, "sites": [["Nd", "4c", 0.0491, 0.25, 0.4891], ["Fe", "4a", 0, 0, 0], ["O", "4c", 0.476, 0.25, 0.5866], ["O", "8d", 0.2051, 0.5459, 0.7045]]}}, "values": {"volume_Å3_per_atom": 11.72, "density_g_per_cm3": 7.03, "formation_energy_eV_per_atom": -2.989, "band_gap_eV": 5.11, "least_direct_gap_eV": 5.11, "magnetic_order_without_4f_moments": "antiferromagnetic", "net_spin_moment_without_4f_moments_μB_per_formula_unit": 0.0, "largest_atomic_spin_moment_without_4f_moments_μB": 4.06}, "measured": ["Measured at 293 K: a = 5.589 Å, b = 7.762 Å and c = 5.449 Å (Streltsov and Ishizawa, Acta Crystallographica B, 1999; COD 2003124). The relaxed volume is 0.8% smaller. In the measured cell, the relaxed fractional coordinates put every atom within 0.03 Å of its measured place."], "notes_on_the_results": {"notes": ["Relaxed NdFeO₃: space group Pnma, 20 atoms in the primitive cell, 11.72 Å³ per atom, 7.03 g/cm³", "Neighbours: Nd has 8 O at 2.35 to 2.72 Å [1 more O at 3.14 Å]. Fe has 6 O (2 at 1.99, 2 at 2.00 and 2 at 2.01 Å) [FeO₆ octahedron]. O1 has 2 Fe at 1.99 Å (152° apart) and 2 Nd at 2.35 and 2.44 Å. O2 has 2 Fe at 2.00 and 2.01 Å (152° apart) and 3 Nd (1 at 2.39, 1 at 2.58 and 1 at 2.72 Å). The shortest Nd–Fe distance is 3.17 Å, Nd–Nd 3.80 Å and Fe–Fe 3.87 Å.", "Formation energy: −2.989 eV per atom, from double hcp Nd (space group P6_3/mmc), ferromagnetic bcc Fe (space group Im-3m) and O₂ molecules.", "Magnetism: antiferromagnetic, with no net moment. Spins are opposed in all of the Fe–Fe pairs at 3.87 Å and in all at 3.89 Å. The spins form alternating (110) layers, 2.3 Å apart. The pairs that O bridges at over 140° are Fe–O–Fe at 3.87 Å (152°) and 3.89 Å (152°), all opposed. The moments within atomic spheres, whose radii are about 0.4 of each atom's shortest bond and so grow with it, are Fe ±4.06 μB. Nd's 4f moment is left out, since its 4f electrons are held in the core. r²SCAN searched the magnetic orders from 18 collinear starts, and its best with opposed spins was then relaxed in r²SCAN0, as were parallel spins. In r²SCAN0 it lies 177 meV per Fe below them. In r²SCAN itself, the best order with opposed spins lies 298 meV per Fe below parallel spins. The parallel state has little or no gap there.", "r²SCAN had relaxed the crystal to 11.87 Å³ per atom.", "Band gap (r²SCAN0): 5.11 eV, direct, at the zone-boundary point k = (0, 0.5, 0.5). On this structure r²SCAN's gap is 1.68 eV, and direct. Here k is in the reciprocal axes of the conventional cell."]}, "run_times": {"this_calculation": ["The learned potential PET-OMat, first guess at the structure, which DFT may not use (20 atoms): 13 s on 4 vCPUs (AMD EPYC).", "Our DFT code, r²SCAN single point, 9 runs (20 atoms): from 13 s (96 k-points, spin-polarised, light settings) to 23 s (72 k-points, spin-polarised, light settings) on 4 vCPUs (AMD EPYC), summing to 2.6 min.", "Our DFT code, r²SCAN single point, 21 runs (spin-polarised): from 7 s (20 atoms, 90 k-points, light settings) to 75 s (40 atoms, 48 k-points, light settings) on 16 vCPUs, summing to 9.4 min.", "Our DFT code, r²SCAN relaxation, 2 runs (20 atoms, spin-polarised): 12 s (36 k-points, 5 steps) and 43 s (180 k-points, 6 steps) on 16 vCPUs (Intel Xeon).", "Our DFT code, r²SCAN0 single point, 4 runs (20 atoms, 24 k-points, spin-polarised): 2.1 to 8.6 min each on 16 vCPUs, summing to 18 min.", "Our DFT code, PBEsol+U single point, 2 runs (20 atoms, 18 k-points, spin-polarised): 7 to 22 s each on 4 vCPUs (AMD EPYC).", "Our DFT code, r²SCAN0 relaxation, 2 runs (20 atoms, 24 k-points, spin-polarised): 5.9 min (6 steps) and 13 min (7 steps) on 16 vCPUs.", "Our DFT code, r²SCAN single point with band energies, 2 runs (20 atoms, 180 k-points, spin-polarised): 22 s (bands at 39 k-points) and 27 s (bands at 92 k-points) on 16 vCPUs (Intel Xeon).", "Our DFT code, r²SCAN0 single point with band energies (20 atoms, 32 k-points, bands at 1 k-point, spin-polarised): 3.5 min on 16 vCPUs (Intel Xeon).", "Together these used 14 vCPU-hours."]}}